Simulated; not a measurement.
{"formula": "NaV3(PO4)3", "space_group": "Ima2", "property": "magnetic ground state among collinear orders", "method": {"name": "r²SCAN+U (U = 1 eV on V)", "program": "dft", "known_error": "On oxides and halides with a U in our tests, it told rightly whether a magnet has a net moment or is an antiferromagnet in 158 of 184, missed measured ordered moments by 0.3 μB on average, and gave an order to 10 of 11 that really have none. Its competing phases and elements may have used one too. Put on one zero, their energies agreed within 0.13 meV per atom in nine of ten, but about one magnetic run in fifty ended in another state."}, "notes": ["The moments are spins alone, and a site's is that within a sphere whose radius is about 0.4 of its atom's shortest bond.", "A label such as V1 counts that element's sites, in the structure's order.", "In our tests on oxides, the gap in r²SCAN with a U missed measured ones by 0.5 eV on average, and was about as often too wide as too narrow.", "With a U, an order of the d orbitals can distort a crystal far more than it really does."], "caution": "Some of these results are doubtful; see the notes after them.", "values": {"magnetic_order": "antiferromagnetic", "kind_of_order_is_decided_in_this_method": true, "net_moment_μB_per_formula_unit": 0.0, "site_moments_μB": {"V1": [1.7, -1.7], "V2": [1.85, -1.85], "O4": [0.03, -0.03]}, "list_of_orders": [{"order": "spins opposed in all of the V–V pairs at 3.12 Å, none at 3.55 Å and none at 6.15 Å", "energy_meV_per_magnetic_atom": -5.0}, {"order": "parallel spins", "energy_meV_per_magnetic_atom": 0}, {"order": "the ground state's order (spins opposed in all of the V–V pairs at 3.12 Å, half at 3.55 Å and all at 6.15 Å)", "energy_meV_per_magnetic_atom": 5.2}, {"order": "spins opposed in half of the V–V pairs at 3.12 Å, 1/4 at 3.55 Å and none at 6.15 Å", "energy_meV_per_magnetic_atom": 6.7}]}, "structure": {"cell": {"a": 13.248, "b": 6.438, "c": 10.543}, "sites": [["Na", "4b", 0.25, 0.1025, 0], ["V", "4a", 0, 0, 0.4838], ["V", "8c", 0.1336, 0.7455, 0.7314], ["P", "4b", 0.25, 0.5814, 0.9818], ["P", "8c", 0.0726, 0.2473, 0.7342], ["O", "4b", 0.25, 0.7227, 0.8604], ["O", "4b", 0.25, 0.736, 0.0957], ["O", "8c", 0.0048, 0.7097, 0.8443], ["O", "8c", 0.0081, 0.707, 0.1251], ["O", "8c", 0.1353, 0.0586, 0.7644], ["O", "8c", 0.135, 0.0649, 0.1973], ["O", "8c", 0.1553, 0.0512, 0.4834]], "relaxed_in": "r²SCAN+U (U = 1 eV on V)", "starting_structure": "a measured one from the Crystallography Open Database"}, "ground_state": {"method": "r²SCAN+U", "program": "dft", "energy_above_hull_meV_per_atom": 0}, "notes_on_the_results": {"notes": ["By their coarse meshes of k-points, the list's energies can be several meV off.", "The crystal's relaxation began in space group Imma with 38 atoms in the primitive cell, and didn't keep that symmetry.", "Spins are opposed in all of the V2–V2 pairs at 3.08 Å and in half of the V1–V2 pairs at 3.56 Å. The spins form (101) layers 0.9 to 2.2 Å apart, three up and three down.", "This is the lowest state found from 19 collinear starts. The list's distances and energies, per V, are from rougher runs with fewer k-points, on the structure relaxed from parallel spins. With the two compared states relaxed and with the full k-points, this state lies 8.1 meV per V below parallel spins. The order that is lowest in the list ends 0.6 meV per V above this one. The list leaves out further states, from +7.3 up.", "This order ends lower than in the list, after a relaxation that shifts atoms by up to 0.18 Å.", "The electrons with a U may settle in several states, and this is the lowest that a search found in this cell. The orbitals with a U have less symmetry than the starting structure, and the atoms were free to follow."]}}